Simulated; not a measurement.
{"material": "amorphous SiO₂/largely crystalline HfO₂ with an oxide layer of 75% Ti and 25% Li", "family": "dipole layers between amorphous silica and largely crystalline hafnia", "design": {"dopant": "Li", "codopant": "Ti", "share": 75}, "added_cations_1e14_per_cm2": {"Li": 1.81, "Ti": 5.44}, "method": "Learned potentials made this structure. NEP89 quenched the two films, and PET-MAD relaxed them, and then, with every mass set to 25 u, melted the middle of the stack at 5000 K, held it at 3200 K for 4.5 ps, cooled it to 1400 K in 9 ps and then to 100 K, and relaxed it. r²SCAN at 500 eV (PAW, Γ point, dipole correction) then relaxed it for up to 12 steps, towards 0.12 eV/Å. Atoms tagged 0 stayed where the potentials put them, and those tagged 2 moved as one body. The undoped stacks' and crystalline oxides' values were calculated beforehand in the DFT code, with the same PAW files. A threshold shift is the vacuum step of a blank, which is the same stack with a layer of HfO₂, less this stack's.", "check_against_measurements": "This method missed its check: for six elements, differences between mean shifts were 0.32 V off, where 0.25 was allowed and predicting no change gives 0.44. That supports a large change's direction, and not its size. The other quantities are unchecked. No measured shift was compared for Li. Measured with Ti alone, in other stacks: about +0.25 V for 1 nm of its oxide (Maeng et al., Applied Physics Letters 96, 082905, 2010).", "limits": "There is no silicon channel, gate metal or fixed charge, and the layer was put at the interface by hand. The potentials have no explicit long-range electrostatics. PET-MAD's energies favour large dipoles more than r²SCAN's do, so it probably exaggerates differences between layers. The slab's free faces can set its gap. The melt's height is fixed by an assumed volume for each oxide, which the added thickness mostly repeats.", "note": "This is one small glass. Its step scatters from glass to glass by 0.6 to 1.2 V, depending on the layer, so only the mean of many is a prediction. A state's shares are as the DFT code divides it among the atoms, and another division would give other shares.", "zero_of_the_shifts": "The blank only adds HfO₂ to HfO₂, which should shift nothing, yet its vacuum step lies 0.26 ± 0.05 V from that of the stack with no layer, for an unknown cause. So the zero of these shifts is unsure by about that much, and those from the blank were mostly more negative than the measured ones.", "threshold_shift_of_all_cells_V": {"mean": -0.454, "standard_error": 0.077, "cells": 128, "mean_from_the_stack_with_no_layer": -0.189}, "r2SCAN": {"vacuum_step_hafnia_less_silica_eV": -0.91, "slab_gap_eV": 3.043, "highest_filled_state_shares": {"O": 0.92, "Si": 0.05, "Hf": 0.0, "Li": 0.03, "Ti": 0.0}, "lowest_empty_state_shares": {"O": 0.2, "Si": 0.02, "Hf": 0.0, "Li": 0.0, "Ti": 0.78}, "threshold_shift_V": 0.142, "largest_force_left_eV_per_angstrom": 0.083, "dopants": {"Li": {"effective_coordination_number": 2.59, "oxygen_bond_angstrom": 1.92, "share_of_its_oxygens_on_Si": 0.83, "share_of_its_oxygens_on_Hf": 0.17}, "Ti": {"effective_coordination_number": 4.0, "oxygen_bond_angstrom": 1.852, "share_of_its_oxygens_on_Si": 0.42, "share_of_its_oxygens_on_Hf": 0.46}}, "Si_O_Si_bridges": 41, "oxygens_on_one_Si": 14, "O_O_bonds": 0}, "structure_from_the_learned_potentials": {"cell_angstrom": [10.5, 10.5, 29.0], "elements": "O Si Si O O Si Si O O Si O O O O O O Si Si O O O O O Si O O O O O Si O O Si Si Si O O O O O Si O Si O O Si O Si O O O O O O Si Si Si O Si O Si O O O O O Si Si Si O O O O O Hf O O O O O Hf O Hf O Hf O O O O Hf O O O O O Hf O Hf Hf O Hf O O Hf Hf O O O O Hf O O Hf O O Hf Hf O Hf Hf O Hf Hf O O O Hf O O O O Hf O Hf O O Hf Hf O O O O O O Li O Ti O O Ti O Li O Ti O Ti Ti O O O Ti O O O O", "tags": "100010010110110111110011000011111010011100101100100110011100101100100111222212212121221211222221122221211212112212211212111111212112211222111111111111111111111111111", "positions_angstrom": [[3.109, 1.636, 10.265], [0.858, 0.258, 6.835], [0.683, 7.931, 6.487], [0.767, 7.976, 8.118], [5.027, 4.929, 12.342], [5.648, 7.048, 6.742], [1.409, 3.101, 6.9], [2.31, 5.576, 13.143], [6.904, 7.275, 5.69], [2.138, 1.785, 11.511], [0.025, 9.479, 12.329], [8.52, 2.298, 8.363], [1.108, 2.939, 17.527], [2.24, 0.429, 12.379], [2.857, 6.079, 8.207], [0.588, 2.034, 11.095], [1.549, 4.676, 12.027], [5.748, 1.276, 13.842], [8.705, 7.769, 11.43], [1.867, 9.004, 10.494], [10.346, 3.455, 6.642], [1.143, 9.414, 5.953], [9.602, 1.29, 16.233], [9.31, 9.24, 11.286], [4.306, 6.373, 6.086], [8.108, 4.556, 7.141], [7.948, 8.412, 7.774], [8.141, 2.042, 5.89], [8.161, 10.358, 11.52], [7.762, 2.697, 9.768], [7.684, 5.613, 12.423], [1.571, 5.228, 10.52], [4.938, 6.408, 11.615], [8.178, 8.204, 6.154], [6.664, 0.192, 11.009], [1.36, 10.481, 8.358], [1.685, 6.778, 5.959], [4.151, 2.078, 7.85], [6.319, 9.598, 9.793], [2.312, 8.357, 13.012], [8.206, 0.493, 6.443], [6.148, 6.028, 7.89], [9.966, 2.785, 11.999], [6.993, 0.261, 7.538], [2.466, 3.27, 12.247], [1.634, 9.442, 12.064], [1.627, 2.932, 8.487], [8.802, 3.104, 6.966], [9.906, 9.44, 9.796], [5.395, 8.51, 7.471], [6.852, 3.969, 9.392], [8.689, 2.951, 11.043], [3.724, 6.554, 10.589], [9.749, 0.4, 6.957], [2.838, 5.842, 6.613], [3.214, 2.626, 8.957], [7.787, 6.493, 11.068], [6.231, 6.894, 10.783], [6.639, 9.308, 8.206], [1.596, 1.596, 6.267], [2.358, 2.828, 16.395], [2.412, 4.269, 6.327], [4.83, 7.333, 12.978], [6.668, 1.559, 10.112], [9.667, 7.594, 5.964], [8.064, 9.692, 5.448], [2.97, 5.464, 9.677], [0.899, 9.18, 9.208], [7.376, 5.182, 8.458], [8.299, 5.962, 9.58], [0.04, 4.28, 12.441], [3.73, 4.059, 9.604], [4.69, 6.45, 21.74], [4.36, 8.2, 23.551], [3.211, 9.95, 23.125], [7.169, 4.7, 23.505], [8.377, 8.336, 16.772], [9.613, 8.203, 23.548], [7.212, 9.954, 21.546], [7.06, 4.795, 15.067], [0.548, 1.2, 22.019], [4.422, 5.427, 14.742], [5.804, 4.699, 22.027], [8.506, 8.225, 19.718], [3.214, 2.95, 23.123], [1.917, 4.706, 23.501], [2.165, 3.703, 15.061], [7.217, 6.444, 21.544], [3.448, 1.289, 19.152], [7.117, 9.806, 19.395], [4.688, 2.95, 21.732], [4.686, 9.953, 21.741], [9.939, 6.454, 21.735], [1.915, 1.2, 23.491], [9.612, 4.706, 23.552], [2.214, 9.973, 19.272], [3.636, 6.223, 17.78], [8.468, 6.45, 23.128], [5.802, 1.202, 22.03], [9.61, 1.196, 23.547], [8.466, 2.951, 23.133], [5.336, 8.045, 16.483], [1.962, 2.954, 21.539], [4.87, 4.684, 18.2], [6.83, 9.216, 15.801], [7.218, 2.951, 21.547], [4.649, 2.502, 13.837], [9.938, 2.954, 21.743], [3.592, 9.862, 17.61], [2.233, 2.92, 19.426], [9.932, 9.95, 21.73], [7.171, 8.2, 23.497], [10.003, 4.671, 18.246], [1.962, 9.947, 21.538], [1.966, 6.45, 21.539], [7.314, 2.975, 19.42], [7.392, 6.476, 19.487], [4.357, 1.205, 23.551], [4.586, 1.099, 17.35], [3.214, 6.449, 23.126], [3.386, 4.604, 19.676], [7.972, 6.204, 16.273], [2.239, 6.394, 19.397], [7.174, 2.002, 14.132], [8.938, 6.435, 18.126], [3.16, 8.164, 19.224], [0.553, 4.704, 22.024], [0.836, 4.556, 19.832], [1.919, 8.202, 23.495], [0.807, 6.511, 18.041], [6.318, 10.333, 17.554], [8.466, 9.95, 23.127], [7.168, 1.204, 23.506], [9.962, 8.296, 18.337], [6.025, 8.131, 19.857], [4.359, 4.696, 23.546], [0.552, 8.204, 22.02], [5.8, 8.202, 22.027], [6.425, 1.17, 19.947], [5.95, 2.868, 17.92], [6.017, 4.698, 19.906], [8.5, 4.696, 19.675], [0.866, 1.28, 19.766], [0.756, 8.316, 19.933], [0.174, 4.208, 14.894], [9.539, 4.895, 16.251], [8.738, 1.186, 14.615], [2.797, 7.697, 15.592], [9.838, 2.015, 13.386], [3.753, 4.083, 13.789], [7.095, 7.299, 14.717], [5.776, 1.65, 8.165], [8.937, 10.419, 18.649], [10.11, 1.094, 17.981], [5.774, 0.466, 12.35], [6.397, 5.788, 13.833], [3.759, 8.027, 17.175], [0.787, 9.922, 17.838], [6.518, 5.859, 17.664], [2.961, 1.371, 16.136], [3.206, 7.12, 13.985], [9.111, 2.65, 18.497], [8.17, 10.038, 14.503], [5.468, 0.3, 15.123], [3.532, 3.339, 17.434]]}, "structure_after_r2SCAN": {"cell_angstrom": [10.5, 10.5, 29.0], "elements": "O Si Si O O Si Si O O Si O O O O O O Si Si O O O O O Si O O O O O Si O O Si Si Si O O O O O Si O Si O O Si O Si O O O O O O Si Si Si O Si O Si O O O O O Si Si Si O O O O O Hf O O O O O Hf O Hf O Hf O O O O Hf O O O O O Hf O Hf Hf O Hf O O Hf Hf O O O O Hf O O Hf O O Hf Hf O Hf Hf O Hf Hf O O O Hf O O O O Hf O Hf O O Hf Hf O O O O O O Li O Ti O O Ti O Li O Ti O Ti Ti O O O Ti O O O O", "tags": "100010010110110111110011000011111010011100101100100110011100101100100111222212212121221211222221122221211212112212211212111111212112211222111111111111111111111111111", "positions_angstrom": [[3.16, 1.514, 10.133], [0.858, 0.258, 6.835], [0.683, 7.931, 6.487], [0.767, 7.976, 8.118], [5.144, 4.754, 12.164], [5.648, 7.048, 6.742], [1.409, 3.101, 6.9], [2.412, 5.345, 13.116], [6.904, 7.275, 5.69], [2.199, 1.626, 11.391], [0.069, 9.435, 12.334], [8.52, 2.298, 8.363], [1.365, 2.28, 17.25], [2.335, 0.312, 12.317], [2.857, 6.079, 8.207], [0.64, 1.853, 10.985], [1.636, 4.505, 11.975], [5.894, 0.955, 13.799], [8.75, 7.713, 11.438], [1.871, 8.927, 10.478], [10.346, 3.455, 6.642], [1.143, 9.414, 5.953], [9.855, 0.565, 15.938], [9.346, 9.19, 11.291], [4.306, 6.373, 6.086], [8.108, 4.556, 7.141], [7.948, 8.412, 7.774], [8.141, 2.042, 5.89], [8.225, 10.346, 11.478], [7.752, 2.677, 9.764], [7.858, 5.339, 12.169], [1.624, 5.158, 10.508], [5.023, 6.277, 11.554], [8.178, 8.204, 6.154], [6.715, 0.132, 10.963], [1.36, 10.481, 8.358], [1.685, 6.778, 5.959], [4.136, 2.09, 7.734], [6.349, 9.543, 9.784], [2.334, 8.22, 13.002], [8.206, 0.493, 6.443], [6.148, 6.028, 7.89], [10.037, 2.605, 11.912], [6.993, 0.261, 7.538], [2.557, 3.1, 12.104], [1.683, 9.332, 12.06], [1.627, 2.932, 8.487], [8.802, 3.104, 6.966], [9.914, 9.416, 9.799], [5.395, 8.51, 7.471], [6.852, 3.969, 9.392], [8.732, 2.829, 11.015], [3.795, 6.484, 10.556], [9.749, 0.4, 6.957], [2.838, 5.842, 6.613], [3.23, 2.587, 8.89], [7.884, 6.426, 10.992], [6.319, 6.834, 10.772], [6.639, 9.308, 8.206], [1.596, 1.596, 6.267], [2.588, 2.168, 16.107], [2.412, 4.269, 6.327], [4.888, 7.136, 12.948], [6.668, 1.526, 10.105], [9.667, 7.594, 5.964], [8.064, 9.692, 5.448], [3.008, 5.413, 9.651], [0.899, 9.18, 9.208], [7.376, 5.182, 8.458], [8.373, 5.97, 9.483], [0.139, 4.074, 12.387], [3.76, 4.005, 9.547], [5.016, 5.698, 21.421], [4.686, 7.447, 23.232], [3.537, 9.198, 22.806], [7.495, 3.948, 23.186], [8.641, 7.681, 16.483], [9.939, 7.451, 23.229], [7.538, 9.201, 21.226], [7.257, 4.22, 14.707], [0.874, 0.448, 21.7], [4.611, 5.037, 14.621], [6.13, 3.947, 21.707], [8.815, 7.488, 19.419], [3.54, 2.197, 22.804], [2.243, 3.953, 23.182], [2.36, 3.147, 14.844], [7.543, 5.692, 21.224], [3.714, 0.613, 18.887], [7.419, 9.075, 19.094], [5.014, 2.198, 21.413], [5.012, 9.201, 21.421], [10.265, 5.701, 21.416], [2.241, 0.448, 23.172], [9.938, 3.953, 23.232], [2.52, 9.292, 18.972], [3.935, 5.537, 17.496], [8.794, 5.698, 22.809], [6.128, 0.45, 21.711], [9.936, 0.444, 23.228], [8.792, 2.199, 22.814], [5.536, 7.475, 16.073], [2.288, 2.202, 21.22], [5.161, 3.976, 17.881], [7.122, 8.608, 15.558], [7.544, 2.198, 21.228], [4.867, 2.234, 13.792], [10.264, 2.202, 21.424], [3.904, 9.209, 17.374], [2.521, 2.216, 19.135], [10.258, 9.198, 21.411], [7.497, 7.448, 23.178], [10.289, 3.952, 17.919], [2.288, 9.195, 21.219], [2.292, 5.698, 21.219], [7.601, 2.235, 19.103], [7.693, 5.75, 19.169], [4.683, 0.452, 23.232], [4.842, 0.452, 16.991], [3.54, 5.697, 22.807], [3.687, 3.876, 19.353], [8.24, 5.539, 15.965], [2.519, 5.67, 19.076], [7.384, 1.529, 14.097], [9.224, 5.738, 17.791], [3.454, 7.461, 18.935], [0.879, 3.952, 21.705], [1.124, 3.846, 19.528], [2.245, 7.45, 23.176], [1.094, 5.748, 17.708], [6.617, 9.65, 17.279], [8.792, 9.197, 22.808], [7.494, 0.452, 23.187], [10.268, 7.57, 18.042], [6.329, 7.39, 19.519], [4.685, 3.944, 23.227], [0.878, 7.452, 21.701], [6.126, 7.449, 21.708], [6.727, 0.434, 19.639], [6.233, 2.153, 17.6], [6.321, 3.965, 19.576], [8.794, 3.966, 19.323], [1.14, 0.541, 19.449], [1.065, 7.535, 19.61], [0.24, 3.372, 14.57], [9.728, 4.144, 15.945], [8.95, 0.633, 14.371], [2.855, 7.236, 15.534], [9.961, 1.833, 13.308], [3.87, 3.761, 13.709], [7.359, 6.741, 14.47], [5.766, 1.664, 8.071], [9.241, 9.676, 18.356], [10.406, 0.356, 17.71], [5.803, 0.249, 12.288], [6.573, 5.324, 13.59], [4.052, 7.371, 16.962], [1.091, 9.202, 17.544], [6.784, 5.189, 17.337], [3.108, 0.686, 15.844], [3.261, 6.91, 13.866], [9.393, 1.888, 18.211], [8.285, 9.51, 14.175], [5.613, -0.1, 15.011], [3.834, 2.63, 17.08]]}, "run_times": ["melt and quench of 2 cells with the learned potential PET-MAD, 64 runs (165 atoms): 2,270 to 5,485 s each on 4 vCPUs (AMD EPYC, Intel Xeon).", "r²SCAN relaxation, 128 runs (165 atoms): 124 to 843 s each on 16 vCPUs (AMD EPYC, Intel Xeon).", "HSE06 single point, 4 runs (165 atoms): 485 to 1,230 s each on 16 vCPUs (AMD EPYC, Intel Xeon)."]}